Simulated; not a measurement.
{"what": "the N 1s XPS line at a defect", "defect": "interstitial H", "place": "0.2 Å into the Si from interface 2, Si(001) under Si₃N₄", "stack": "Si₃N₄ on Si(001)", "series": ["XPS lines: interstitial H in a stack of Si₃N₄ on Si(001), by its depth at interface 2, Si(001) under Si₃N₄"], "model": "The clean cell has 253 atoms and is 11.5 × 11.5 Å in the plane. It repeats 19 Å of Si and 10 Å of amorphous Si₃N₄, with no vacuum. In the plane the Si has r²SCAN's lattice constant (a = 5.444 Å). The film is one small network of about 2.9 g/cm³, which stands in for the glass. 12% of its atoms are H, which its band edges and permittivity leave out. The channel's atoms with one, two and three bonds to N number 1, 6 and 2 at interface 1, and 2, 5 and 3 at interface 2. The cell has one twofold N atom and one fourfold N atom. The cell is one of 48 networks that were annealed by switching bonds under a model of springs, with 18 H atoms on chosen sorts of site. The learned potential PET-MAD relaxed the lowest, and r²SCAN chose among eight for a low energy, a clean gap, a small field in the channel and a usual density. The cell was aged until 47 anneals and pushes with PET-MAD proposed nothing that r²SCAN put 0.01 eV lower. r²SCAN then relaxed its atoms and its period. A real interface has many local structures, and this is only one.", "method": "XPS binding energies by ΔSCF in VASP 6.6.1, with plane waves to 420 eV and PAW potentials, in the screened hybrid HSE06, the meta-GGA r²SCAN and the GGA PBEsol, each self-consistent. A binding energy is the total energy with one core electron taken from one atom, less the ground state's, with the atoms held. The valence electrons relax about the hole. The hole is spherical and has no spin, and the other core electrons are frozen, so there are no multiplets, spin–orbit splittings, satellites or widths. The structures were relaxed beforehand in our DFT code's HSE06. The runs have the one k-point (¼, ¼, ¼). The electron leaves the cell, and the hole's periodic images are removed by this study's own solution of Komsa and Pasquarello's model, with the layers' calculated optical permittivities. That leaves a lone hole at its nearest interface, with the thick layer on each side going on for ever, and with any layer of under 8.5 Å between them as it is. No layer has free carriers. The defect has the lowest form that a search found near its site, from starts that were built by rule or proposed by learned potentials. It's named as it was built, and its bonds show what it became. Only a few of the added and near atoms have a hole. Most near ones were picked for a bond to an added atom or for the largest change of their potential in our DFT code, so they aren't typical. Each charge has the spin that a search for lower electronic states found in our DFT code, and keeps it with the hole. Of the charges that stayed at the defect, those given are up to three that HSE06 has lowest as the Fermi level crosses the gap of Si, with the one at its top, and the neutral one of a bare O vacancy. None under −4 was tried, and those over +4 only for some impurities and added protons. The defect's own images are removed by that model too, with static permittivities, and its cell is lined up with the clean stack at the far atoms. The PAW files are H, N and Si_GW. VASP's warning from BRMIX comes once, as a charged cell's run starts from neutral atoms' densities, and is harmless there. Where mixing didn't settle, a run went on by direct minimisation, and any error from FEXCP is that first try's.", "known_errors": "Against measurements, this study's HSE06 values (r²SCAN's at metals) were off on average by 0.32 eV (28.4%) in 55 shifts of atoms at interfaces or defects (with the right sign in 50 of the 51 of 0.3 eV or more), 0.33 eV (12.1%) in 16 shifts between layers (with the right sign in 16 of the 16 of 0.3 eV or more) and 0.42 eV (42% of a typical shift of 1 eV) in 38 lines counted from another element's or from a metal's Fermi level. Our marks are 25% with nine right signs in ten for each of the first two groups, and 0.5 eV for the third. By those, the first misses. Without GeO₂'s values, whose miss led us to change Ge's PAW file, the first group was 0.29 eV (26.6%) off, and the first misses. 49 more measured values have no calculated one. A measured peak's assignment to a bonding is itself often inferred, and some were measured on another shell, as Ga's and Ge's 3d. As a test of the frozen core, HSE06's shifts between gas molecules were set against all-electron ΔSCF in PySCF: N 1s was, on average over 5 shifts, 0.07 eV (2%) off. In r²SCAN, a cell of twice the area moved six shifts in three clean stacks by up to 0.04 eV (4% of a shift of 1 eV), and a 4 × 4 mesh of k-points by up to 0.01. A shift between two layers includes this model's interface dipole. Its error can only be judged from the band offsets, which have the functional's own error too. In our DFT code's HSE06 its barrier for holes from Si into amorphous Si₃N₄, as a mean over its interfaces, is 0.43 eV (23%) under the median of 5 laboratories' measurements. Over this study's defects the size checks average 0.02, 0.03 and 0.07 eV at charges 0, ±1 and ±2 (about 9, 3 and 6% of the initial-state changes), though far-reaching forms have none. At ±3 and ±4, where few have one, the correction for the defect's images averages 0.4 eV (25%). No higher charge has one, so those are the least sure. ", "notes": ["With the defect in charge +1, the stack's own bond N125–H126 has broken."], "conventions": "A shift is positive where the binding energy is higher, and counts from a layer's mean line in the clean stack: N 1s from that of the amorphous Si₃N₄. A mean line is that of the layer's regular inner atoms, with their mean initial state and the mean screening of up to three of them. A shift's initial-state part is that of the core's Kohn–Sham level in the ground state, and its final-state part is the rest, which comes from how the hole is screened. Each binding energy is calculated as a difference from the same line in a gas, and put on an absolute scale by the measured N 1s at 405.56 eV in NH₃ (as given in Huang, J. Chem. Theory Comput., 20, 7990, 2024). A shift uses no measured value. The valence edge of Si is its bulk's, at the layer's middle in the clean stack, in each functional's own bands, and a crystal's includes spin–orbit coupling. Its distance from this cell's last filled level is our DFT code's, with r²SCAN's for PBEsol. A measurement from the Fermi level is higher by that level's height over the edge. An IAO charge is an atom's charge in our DFT code's intrinsic atomic orbitals, in HSE06, without the hole. Atoms keep their numbers in the clean stack. A depth counts from the plane that divides two layers, which an interface's own atoms can lie on either side of. Both interfaces are Si(001) under Si₃N₄. Added atoms follow the last. A change is an atom's binding energy with the defect, less its own in the clean stack. Places in Å count from the defect's centre, with z across the layers. A size check is what a cell of twice the area, relaxed again, would add to a line's initial-state part, going by the potential at that atom in our DFT code's HSE06. The values don't include it.", "mean_lines_of_the_clean_stack": [{"line": "N 1s", "layer": "amorphous Si₃N₄", "inner_atoms": 18, "of_which_a_hole_counts_in_the_mean": 3, "shift_eV": "the zero", "N 1s binding energy from the valence edge of Si, eV": {"HSE06": 397.28, "r²SCAN": 397.53, "PBEsol": 397.8}, "standard_deviation_of_their_initial_state_shifts_in_PBEsol_eV": 0.38, "slope_of_the_layer's_initial_state_shifts_along_z_in_PBEsol_eV_per_nm": -0.1, "part of the line that is screening by the other layers, in the continuum model, eV": -0.11}], "the_same_atoms_in_the_clean_stack": [{"atom": "N125", "place": "at interface 2", "bonds_angstrom": {"H126": 1.025, "Si195": 1.704, "Si6": 1.72}, "bond_angles_degrees": [113, 115, 126], "iao_charge": -1.01, "N 1s shift, eV": {"HSE06": -0.51, "r²SCAN": -0.48, "PBEsol": -0.51}, "parts_of_PBEsol's_shift_eV": {"initial_state": -0.31, "final_state": -0.2}}, {"atom": "N247", "place": "0.2 Å into the amorphous Si₃N₄ from interface 2", "bonds_angstrom": {"Si185": 1.642, "Si9": 1.675}, "bond_angles_degrees": [130], "iao_charge": -1.14, "N 1s shift, eV": {"HSE06": -2.26, "r²SCAN": -2.22, "PBEsol": -2.07}, "parts_of_PBEsol's_shift_eV": {"initial_state": -1.28, "final_state": -0.79}}], "with_the_defect": [{"charge": "+1", "net_spin_moment_mu_B": 0, "Fermi levels at which our DFT code's HSE06 has it lowest of the charges that stayed at the defect, in eV over the valence edge of Si where that layer comes nearest, in a gap of 1.13 eV": [0.0, 1.13], "place": "0.9 Å into the amorphous Si₃N₄ from interface 2", "new_bonds_angstrom": {"N125–H254": 1.02, "H126–N247": 1.02}, "broken_bonds_angstrom": {"N125–H126": 2.23}, "atoms_with_a_hole": [{"atom": "N125", "which": "bonded to the added H", "place": "0.1 Å into the amorphous Si₃N₄ from interface 2", "bonds_angstrom": {"H254": 1.018, "Si195": 1.72, "Si6": 1.744}, "bond_angles_degrees": [113, 115, 122], "iao_charge": -1.03, "N 1s shift, eV": {"HSE06": 0.21, "r²SCAN": 0.21, "PBEsol": 0.13}, "parts_of_PBEsol's_shift_eV": {"initial_state": 0.27, "final_state": -0.14}, "change_eV": {"HSE06": 0.72, "r²SCAN": 0.69, "PBEsol": 0.64}, "parts_of_PBEsol's_change_eV": {"initial_state": 0.58, "final_state": 0.06}, "size_check_eV": -0.01}, {"atom": "N247", "which": "3.2 Å from the defect's centre", "place": "0.2 Å into the amorphous Si₃N₄ from interface 2", "bonds_angstrom": {"H126": 1.02, "Si185": 1.708, "Si9": 1.765}, "bond_angles_degrees": [111, 111, 131], "iao_charge": -0.99, "N 1s shift, eV": {"HSE06": 0.23, "r²SCAN": 0.23, "PBEsol": 0.14}, "parts_of_PBEsol's_shift_eV": {"initial_state": 0.36, "final_state": -0.22}, "change_eV": {"HSE06": 2.49, "r²SCAN": 2.45, "PBEsol": 2.21}, "parts_of_PBEsol's_change_eV": {"initial_state": 1.64, "final_state": 0.57}, "size_check_eV": 0.01}], "near_atoms_angstrom": {"H254": [0.0, 0.0, 0.0], "N125": [0.42, 0.46, 0.8], "N198": [-1.66, 0.65, -1.44], "Si6": [-0.71, 0.72, 2.1], "Si195": [1.66, 1.6, 0.42], "H126": [1.71, -1.34, 1.0], "N203": [-0.31, -2.45, -1.04], "N244": [-2.31, 0.86, 1.37], "N202": [2.22, 1.4, -1.23], "Si169": [-2.46, 1.59, -0.16], "N247": [2.16, -2.2, 0.68], "N135": [0.93, 3.13, 0.44], "Si185": [1.07, -3.14, -0.24], "Si170": [-2.44, -0.69, -2.17], "Si176": [-1.4, 2.16, -2.22], "Si188": [-1.86, -2.85, -0.24], "H124": [3.39, -0.21, 0.38]}, "PBEsol's initial-state changes of the near atoms' lines, with no hole, eV": {"N125 1s": 0.58, "N198 1s": 0.42, "Si6 2p": 0.41, "Si195 2p": 0.42, "N203 1s": 0.58, "N244 1s": 0.31, "N202 1s": 0.35, "Si169 2p": 0.32, "N247 1s": 1.64, "N135 1s": 0.23, "Si185 2p": 0.87, "Si170 2p": 0.3, "Si176 2p": 0.32, "Si188 2p": 0.34}}], "agreement_of_the_functionals_on_the_changes": {"margin": 0.1, "all methods": {"on_each_atom's_sign": {"agree": 2, "disagree": 0}, "on_each_pair's_order": {"agree": 1, "disagree": 0}}, "r²SCAN against HSE06": {"on_each_atom's_sign": {"agree": 2, "disagree": 0}, "on_each_pair's_order": {"agree": 1, "disagree": 0}, "mean_difference": -0.035, "mean_absolute_difference_as_percent_of_the_mean_size": 2.2, "mean_absolute_difference_in_changes_between_atoms_as_percent_of_their_mean_size": 0.6}, "PBEsol against HSE06": {"on_each_atom's_sign": {"agree": 2, "disagree": 0}, "on_each_pair's_order": {"agree": 1, "disagree": 0}, "mean_difference": -0.18, "mean_absolute_difference_as_percent_of_the_mean_size": 11.2, "mean_absolute_difference_in_changes_between_atoms_as_percent_of_their_mean_size": 11.3}}, "median minutes for one hole on 32 CPUs, with each functional starting from the last one's orbitals": {"PBEsol": 2.7, "r²SCAN": 3.7, "HSE06": 14.3}, "run_times": ["single points of the ground state in VASP, in PBEsol, then r²SCAN, then HSE06, 2 runs (253 to 254 atoms): 1,359 to 1,680 s each on 32 vCPUs (AMD EPYC).", "single points with a core hole in VASP, in PBEsol, then r²SCAN, then HSE06, 7 runs (253 to 254 atoms): 940 to 1,778 s each on 32 vCPUs (AMD EPYC)."]}